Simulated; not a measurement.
{"formula": "Ba2Sr6Pt", "space_group": "Fm-3m", "property": "electric field gradients and quadrupole couplings", "method": {"name": "r²SCAN", "program": "dft", "known_error": "In our tests on 74 crystals, none a known magnet or with a U, 83 quadrupole couplings lay typically 10% from the measured ones, but small ones can be far off, and in four salts with nearly degenerate d orbitals Fe's Mössbauer splittings were mostly 1.6 to 3 times too large."}, "notes": ["The gradients are for atoms at rest. Vzz is the tensor's principal value of largest size. A coupling is the size of eQVzz/h, for the isotope's tabulated quadrupole moment Q (Stone, IAEA, INDC(NDS)-0833, 2021).", "Spin–orbit coupling is left out, which can move the gradients at and beside Pt. In our tests it moved some heavy elements' by next to nothing, and Bi's in Bi₂Se₃ by over half.", "The gradients are those of the magnetic state, whose order, uneven filling of the orbitals or slight distortion can give a site a gradient or an asymmetry that the structure's symmetry forbids. Where it makes a site's atoms differ, the largest is given. An NQR line leaves out the hyperfine field of that order, which would split it."], "caution": "The crystal's structure or ground state is in some doubt; see the notes after the results.", "structure": {"cell": {"a": 12.369}, "sites": [["Ba", "8c", 0.25, 0.25, 0.25], ["Sr", "24e", 0.2421, 0, 0], ["Pt", "4a", 0, 0, 0]], "relaxed_in": "r²SCAN", "starting_structure": "a calculated one from the Alexandria database"}, "values": {"sites": {"Ba": {"Vzz_1e21_V_per_m2": 0.0}, "Sr": {"Vzz_1e21_V_per_m2": -3.94, "asymmetry": 0.0, "Vzz_axis": "along ⟨100⟩ (towards a neighbouring Pt)", "isotope": "87Sr", "quadrupole_coupling_size_MHz": 29.0, "highest_NQR_line_MHz": 4.84}, "Pt": {"Vzz_1e21_V_per_m2": 0.0}}}, "ground_state": {"method": "r²SCAN", "program": "dft", "energy_above_hull_meV_per_atom": 5, "magnetic_order": "ferromagnetic"}, "notes_on_the_results": {"notes": ["Among the atoms of Sr, Vzz lies along 3 different directions.", "The remaining notes are on the crystal's structure and ground state.", "DFT often gives a metal weak moments that the real one lacks, so this one's may not be real."]}, "run_times": {"this_property": ["r²SCAN single point with electric field gradients, 2 runs (9 atoms, spin-polarised): 30 s (432 k-points) and 54 s (1,024 k-points) on 16 vCPUs (AMD EPYC)."]}}